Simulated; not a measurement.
{"formula": "CsOsO4", "space_group": "I4_1/a", "property": "electric field gradients and quadrupole couplings", "method": {"name": "r²SCAN", "program": "dft", "known_error": "These runs use the DFT code's usual PAW data, as the ground state did."}, "notes": ["The gradients are for atoms at rest. Vzz is the tensor's principal value of largest size. A coupling is the size of eQVzz/h, for the isotope's tabulated quadrupole moment Q (Stone, IAEA, INDC(NDS)-0833, 2021).", "Spin–orbit coupling is left out, which can move the gradients at and beside Os. In our tests it moved some heavy elements' by next to nothing, and Bi's in Bi₂Se₃ by over half.", "We haven't compared a gradient at Os with measurement, so the known error doesn't cover it.", "The gradients are those of the magnetic state, whose order, uneven filling of the orbitals or slight distortion can give a site a gradient or an asymmetry that the structure's symmetry forbids. Where it makes a site's atoms differ, the largest is given. An NQR line leaves out the hyperfine field of that order, which would split it.", "The gradient at Os depends on how its open d shell is filled, which spin–orbit coupling, left out here, can change. In our tests on four salts of Fe with nearly degenerate d orbitals, the splittings were mostly 1.6 to 3 times too large.", "The remaining notes are on the crystal's structure and ground state.", "r²SCAN can choose the wrong magnetic order, or give one to a crystal that really has none."], "caution": "Some of these results are doubtful; see the notes after them.", "structure": {"origin_choice": 2, "cell": {"a": 6.109, "c": 13.887}, "sites": [["Cs", "4a", 0, 0.25, 0.125], ["Os", "4b", 0, 0.25, 0.625], ["O", "16f", 0.0898, 0.0222, 0.6892]], "relaxed_in": "r²SCAN", "starting_structure": "a calculated one, made by putting other elements into a structure from the Materials Project or the Crystallography Open Database and relaxing it with the learned potential PET-OMat"}, "values": {"sites": {"Cs": {"Vzz_1e21_V_per_m2": -2.35, "asymmetry": 0.0, "isotope": "133Cs", "quadrupole_coupling_size_MHz": 0.195, "highest_NQR_line_MHz": 0.042}, "Os": {"Vzz_1e21_V_per_m2": -12.8, "asymmetry": 0.0, "Vzz_axis": "along c", "isotope": "189Os", "quadrupole_coupling_size_MHz": 266, "highest_NQR_line_MHz": 133}, "O": {"Vzz_1e21_V_per_m2": 6.58, "asymmetry": 0.94, "isotope": "17O", "quadrupole_coupling_size_MHz": 4.07, "highest_NQR_line_MHz": 1.09}}}, "ground_state": {"method": "r²SCAN", "program": "dft", "energy_above_hull_meV_per_atom": 0, "magnetic_order": "antiferromagnetic"}, "notes_on_the_results": {"notes": ["By Löwdin's projections in the DFT code, Os's d orbitals hold 5.55 electrons, and dxy + dx²−y² − (dxz + dyz)/2 − dz² is −0.37, with z along the axis of Vzz. These counts move charge from anions to cations, so they compare only between sites with like neighbours, and to about 0.03 electron. A positive imbalance makes Vzz more positive, but uneven p orbitals, which aren't counted, often outweigh it.", "Where the asymmetry is near 1, Vzz's sign and axis say little.", "The remaining notes are on the crystal's structure and ground state.", "Where a spin is spread over several atoms, as here, the gap in r²SCAN was typically about half of HSE06's in our tests."]}, "run_times": {"this_property": ["r²SCAN single point with electric field gradients (12 atoms, 144 k-points, spin-polarised): 2.2 min on 4 vCPUs (Intel Xeon).", "r²SCAN single point (12 atoms, 144 k-points, spin-polarised): 90 s on 4 vCPUs (Intel Xeon).", "Together these used 15 vCPU-minutes."]}}